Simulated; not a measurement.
{"formula": "Ag2Cr2SiS6", "space_group": "C2/m", "property": "effective masses", "method": {"name": "r²SCAN without spin–orbit coupling or phonons, as the bare bands' conductivity masses, averaged over each edge's carriers at 300 K", "program": "The DFT code and BoltzTraP2 26.3.1", "known_error": "We have no test on magnets, whose masses depend strongly on the functional."}, "notes": ["A carrier's mass is the harmonic mean over directions.", "The distance to the next band is the least at one k-point, among the states within 0.1 eV of the edge.", "The moments are held in their order, which a real crystal may have lost at 300 K. Another order, even of nearly the same energy, can halve or double a heavy mass.", "The remaining notes are on the crystal's structure and ground state.", "r²SCAN can choose the wrong magnetic order, or give one to a crystal that really has none."], "caution": "The crystal's structure or ground state is in some doubt; see the notes after the results.", "structure": {"cell": {"a": 6.023, "b": 10.257, "c": 7.147, "beta": 96.22}, "sites": [["Ag", "4g", 0, 0.1526, 0], ["Cr", "4h", 0, 0.3411, 0.5], ["Si", "2c", 0, 0, 0.5], ["S", "4i", 0.3366, 0, 0.6859], ["S", "8j", 0.1392, 0.1627, 0.323]], "relaxed_in": "r²SCAN", "starting_structure": "a calculated one from the Alexandria database"}, "values": {"electron_mass_mₑ": 2.1, "electron_masses_by_direction_mₑ": {"at 13° from [101]": 1.8, "along b": 2.3, "at 23° from [10−1]": 2.4}, "electron_density_of_states_mass_mₑ": 3.4, "effective_density_of_conduction_states_at_300_K_per_cm3": 1.6e+20, "distance_to_the_next_conduction_band_of_its_spin_eV": 0.06, "hole_mass_mₑ": 1.3, "hole_masses_by_direction_mₑ": {"along b": 0.58, "at 6° from a": 2.2, "at 6° from the normal to the ab plane": 4.9}, "hole_density_of_states_mass_mₑ": 2.3, "effective_density_of_valence_states_at_300_K_per_cm3": 8.9e+19, "distance_to_the_next_valence_band_of_its_spin_eV": 0.13}, "ground_state": {"method": "r²SCAN", "program": "dft", "energy_above_hull_meV_per_atom": 35, "magnetic_order": "antiferromagnetic"}, "notes_on_the_results": {"notes": ["The magnetic cell is twice as large as the crystal's primitive cell. That folds the bands, so the next band can be the same one, brought from another wavevector.", "The remaining notes are on the crystal's structure and ground state.", "Without a U, the gap in r²SCAN of a compound with moments on an open d shell can be several times too narrow."]}, "run_times": {"this_property": ["r²SCAN single point with band energies, 7 runs (22 atoms, 96 k-points, spin-polarised): from 18 s (bands at 14 k-points) to 74 s (bands at 320 k-points) on 16 vCPUs, summing to 5.5 min.", "BoltzTraP2, band interpolation and Boltzmann transport (22 atoms, 18 bands, 546 irreducible k-points): 33 s on 4 vCPUs (AMD EPYC).", "Together these used 90 vCPU-minutes."]}}